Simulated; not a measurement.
{"formula": "P4S10", "space_group": "P-1", "property": "a calculation that gave no result", "of": {"calculation": "band gap's change with temperature"}, "method": {"name": "the non-adiabatic theory of Allen, Heine and Cardona, with r²SCAN's electrons and harmonic phonons from displaced atoms in a supercell", "program": "VASP 6.6.1, and our DFT code for the ground state and the response to a field"}, "notes": ["The remaining notes are on the crystal's structure and ground state.", "In a crystal of molecules, the gap in r²SCAN+rVV10 was typically 35 to 45% narrower than by G₀W₀ in our tests."], "caution": "The crystal's structure or ground state is in some doubt; see the notes after the results.", "structure": {"cell": {"a": 9.063, "b": 9.178, "c": 9.208, "alpha": 92.58, "beta": 101.38, "gamma": 109.86}, "sites": [["P", "2i", 0.0935, 0.3396, 0.2852], ["P", "2i", 0.1821, 0.8464, 0.0403], ["P", "2i", 0.256, 0.5835, 0.8134], ["P", "2i", 0.2691, 0.9386, 0.7013], ["S", "2i", 0.009, 0.4865, 0.7122], ["S", "2i", 0.0222, 0.8403, 0.5969], ["S", "2i", 0.0642, 0.2506, 0.0626], ["S", "2i", 0.208, 0.9288, 0.2425], ["S", "2i", 0.2868, 0.6739, 0.0365], ["S", "2i", 0.2955, 0.0279, 0.9232], ["S", "2i", 0.3189, 0.4298, 0.3747], ["S", "2i", 0.3442, 0.4219, 0.8073], ["S", "2i", 0.3736, 0.1069, 0.5987], ["S", "2i", 0.3728, 0.7651, 0.6975]], "relaxed_in": "r²SCAN+rVV10", "starting_structure": "a calculated one from the Materials Project"}, "ground_state": {"method": "r²SCAN+rVV10", "program": "our DFT code", "energy_above_hull_meV_per_atom": 0, "magnetic_order": "none"}, "notes_on_the_results": {"notes": ["In r²SCAN a phonon branch is imaginary or nearly so between the wave vectors that were calculated. Either the crystal is close to a distortion or the interpolation fails, and harmonic averages can't be trusted.", "The vibrations are calculated without rVV10, in the cell that was relaxed with it, so this may come from the calculation and not from the crystal.", "The remaining notes are on the crystal's structure and ground state.", "Learned potentials relaxed some other structures of this formula and put them higher, and DFT didn't calculate them, so one may still be lower."]}, "run_times": {"this_calculation": ["Our DFT code, r²SCAN single point (28 atoms, 3×3×3 k-mesh): 8 s on 16 vCPUs (Intel Xeon).", "Our DFT code, r²SCAN DFPT permittivity and Born charges with their ground state (28 atoms, 3×3×3 k-mesh, 4×4×4 k-mesh for the field's response in a reduced basis): 3.8 min on 16 vCPUs (Intel Xeon).", "The learned potential PET-OMAD, relaxation and elastic constants (28 atoms): 34 s on 16 vCPUs (AMD EPYC).", "The learned potential PET-MAD, relaxation, and quasi-harmonic phonons in supercells (28-atom unit cell): 6.7 min on 16 vCPUs (AMD EPYC)."]}}